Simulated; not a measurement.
{"formula": "C8H8BrNO", "space_group": "P-1", "property": "refractive index and optical absorption", "method": {"name": "r²SCAN+rVV10 by independent particles, moved to HSE06's gap, without excitons, local fields, phonons or spin–orbit coupling", "program": "dft", "known_error": "In our tests on three crystals of molecules or rare-gas atoms the refractive index was 6 to 9% too high, partly because their relaxed cells are denser than the measured ones."}, "notes": ["Local fields, which are strong in a molecule or a molecular ion, would lower the index most along its bonds, and can halve the birefringence, though they hardly changed a carbonate's.", "The onsets rest on HSE06's gap, which is too narrow in such crystals, and leave out excitons, which lower a real edge and so take back much of that error, or reverse it. In our two tests, that gap lay 0.3 and 0.4 eV above the measured edge of absorption.", "Coordinates of k are in the reciprocal axes of the conventional cell.", "The remaining notes are on the crystal's structure and ground state.", "In a crystal of molecules, the gap in r²SCAN+rVV10 was typically 35 to 45% narrower than by G₀W₀ in our tests."], "structure": {"cell": {"a": 9.109, "b": 9.099, "c": 10.891, "alpha": 100.34, "beta": 102.58, "gamma": 110.54}, "sites": [["C", "2i", 0.0209, 0.1633, 0.3447], ["C", "2i", 0.0329, 0.2006, 0.1243], ["C", "2i", 0.0976, 0.1837, 0.4751], ["C", "2i", 0.113, 0.2139, 0.2609], ["C", "2i", 0.1198, 0.31, 0.0521], ["C", "2i", 0.1875, 0.6071, 0.4977], ["C", "2i", 0.2333, 0.6047, 0.6274], ["C", "2i", 0.2474, 0.7544, 0.4678], ["C", "2i", 0.2685, 0.2529, 0.522], ["C", "2i", 0.2849, 0.2808, 0.3109], ["C", "2i", 0.2954, 0.6193, 0.9177], ["C", "2i", 0.3434, 0.7463, 0.7265], ["C", "2i", 0.3538, 0.8979, 0.5647], ["C", "2i", 0.3633, 0.2992, 0.4407], ["C", "2i", 0.4031, 0.893, 0.693], ["C", "2i", 0.3987, 0.7405, 0.8623], ["H", "2i", 0.0255, 0.1491, 0.5403], ["H", "2i", 0.0415, 0.3671, 0.0097], ["H", "2i", 0.1122, 0.8876, 0.6912], ["H", "2i", 0.1054, 0.4954, 0.4218], ["H", "2i", 0.1397, 0.2391, 0.9699], ["H", "2i", 0.173, 0.5449, 0.8492], ["H", "2i", 0.1846, 0.4897, 0.6506], ["H", "2i", 0.2367, 0.4055, 0.1156], ["H", "2i", 0.2898, 0.9991, 0.0858], ["H", "2i", 0.284, 0.6843, 1.0074], ["H", "2i", 0.2935, 0.0745, 0.9099], ["H", "2i", 0.3546, 0.5391, 0.9447], ["H", "2i", 0.3599, 0.3181, 0.2483], ["H", "2i", 0.3961, 1.0127, 0.5406], ["H", "2i", 0.4839, 1.0056, 0.7686], ["H", "2i", 0.4963, 0.3511, 0.4779], ["O", "2i", 0.1784, 0.9086, 0.0588], ["O", "2i", 0.406, 0.162, 0.9431], ["N", "2i", 0.1156, 0.9079, 0.9305], ["N", "2i", 0.4554, 0.1538, 0.0704], ["Br", "2i", 0.18, 0.7649, 0.293], ["Br", "2i", 0.3729, 0.2889, 0.7026]], "relaxed_in": "r²SCAN+rVV10", "starting_structure": "a measured one from the Crystallography Open Database"}, "values": {"refractive_index_at_long_wavelengths": 1.81, "electronic_permittivity": 3.28, "refractive_index_at_589_nm": 1.87, "refractive_index_at_589_nm_by_polarisation": {"at 35° from b": 1.59, "at 55° from a": 1.81, "at 34° from c": 2.17}, "birefringence_at_long_wavelengths": 0.495, "birefringence_at_589_nm": 0.585, "abbe_number": 17, "onset_of_direct_absorption_at_1_per_μm_eV": 4.16, "onset_above_band_gap_eV": 0.02, "onset_of_direct_absorption_at_10_per_μm_eV": 4.16, "direct_absorption_at_589_nm_per_μm": 0, "efficiency_of_an_ideal_solar_cell_0.5_μm_thick_by_direct_absorption_percent": 0.0}, "ground_state": {"method": "r²SCAN+rVV10", "program": "dft", "energy_above_hull_meV_per_atom": 333, "magnetic_order": "none"}, "notes_on_the_results": {"notes": ["Every transition is moved up by 0.83 eV, which makes the least direct gap 4.16 eV, as in HSE06. The band gap in HSE06 is 4.13 eV, and without phonons nothing is absorbed between the two.", "The transition across r²SCAN+rVV10's least direct gap, at a point near k = (0.11, 0.39, 0.22), is allowed: its Kane energy 2|p|²/m is 1.33 eV, as a mean over polarisations.", "Some polarisation reaches 1 per μm at 4.16 eV, and at 4.27 eV all of them do, a spread of 0.11 eV. The first polarisation lies at 45° from c and the last at 26° from a, 86° apart.", "Up to 11 eV, the mean ε₂, smoothed by 0.1 eV, has 5 peaks, of which the lowest in energy and the most prominent are 5.3 at 4.5 eV, 2.3 at 5.4 eV, 2.6 at 6.1 eV and 2.6 at 9.1 eV."]}, "run_times": {"this_property": ["HSE06 single point with band energies (76 atoms, 8 k-points, bands at 6 k-points): 83 s on 32 vCPUs (Intel Xeon).", "r²SCAN+rVV10 single point with independent-particle optics (76 atoms, 3×3×3 k-mesh, 304 bands, k·p interpolation between the k-points): 53 s on 16 vCPUs (AMD EPYC).", "r²SCAN+rVV10 single point with independent-particle optics (76 atoms, 3×3×3 k-mesh, 1 k-point for the optics, 108 empty bands): 66 s on 16 vCPUs (Intel Xeon).", "Together these used 76 vCPU-minutes."]}}